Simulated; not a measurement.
{"formula": "Rb4GeO4", "space_group": "P2_1/c", "property": "electric field gradients and quadrupole couplings", "method": {"name": "r²SCAN", "program": "dft", "known_error": "In our tests on 74 crystals, 83 quadrupole couplings of various elements lay typically 10% from the measured ones, and within 25% four times in five, though small ones can be far off."}, "notes": ["The gradients are for atoms at rest. Vzz is the tensor's principal value of largest size. A coupling is the size of eQVzz/h, for the isotope's tabulated quadrupole moment Q (Stone, IAEA, INDC(NDS)-0833, 2021). A site's number counts its element's sites in the structure's order.", "The remaining notes are on the crystal's structure and ground state.", "The gap in r²SCAN is typically 20 to 30% too narrow, by our tests."], "caution": "Some of these results are doubtful; see the notes after them.", "values": {"sites": {"Rb1": {"Vzz_1e21_V_per_m2": 10.5, "asymmetry": 0.24, "Vzz_axis": "at 62° to its shortest bond (to O)", "isotope": "87Rb", "quadrupole_coupling_size_MHz": 33.8, "highest_NQR_line_MHz": 17.0}, "Rb2": {"Vzz_1e21_V_per_m2": -6.62, "asymmetry": 0.82, "Vzz_axis": "at 71° to its shortest bond (to O)", "isotope": "87Rb", "quadrupole_coupling_size_MHz": 21.4, "highest_NQR_line_MHz": 11.8}, "Rb3": {"Vzz_1e21_V_per_m2": -6.49, "asymmetry": 0.4, "Vzz_axis": "towards a neighbouring O", "isotope": "87Rb", "quadrupole_coupling_size_MHz": 21.0, "highest_NQR_line_MHz": 10.8}, "Rb4": {"Vzz_1e21_V_per_m2": 8.27, "asymmetry": 0.48, "Vzz_axis": "at 52° to its shortest bond (to O)", "isotope": "87Rb", "quadrupole_coupling_size_MHz": 26.7, "highest_NQR_line_MHz": 13.8}, "Ge": {"Vzz_1e21_V_per_m2": 1.53, "asymmetry": 0.6, "isotope": "73Ge", "quadrupole_coupling_size_MHz": 7.27, "highest_NQR_line_MHz": 1.18}, "O1": {"Vzz_1e21_V_per_m2": 8.52, "asymmetry": 0.09, "isotope": "17O", "quadrupole_coupling_size_MHz": 5.27, "highest_NQR_line_MHz": 1.58}, "O2": {"Vzz_1e21_V_per_m2": 8.21, "asymmetry": 0.18, "isotope": "17O", "quadrupole_coupling_size_MHz": 5.08, "highest_NQR_line_MHz": 1.51}, "O3": {"Vzz_1e21_V_per_m2": 8.38, "asymmetry": 0.18, "isotope": "17O", "quadrupole_coupling_size_MHz": 5.18, "highest_NQR_line_MHz": 1.55}, "O4": {"Vzz_1e21_V_per_m2": 7.91, "asymmetry": 0.05, "isotope": "17O", "quadrupole_coupling_size_MHz": 4.89, "highest_NQR_line_MHz": 1.47}}}, "structure": {"cell": {"a": 11.042, "b": 6.768, "c": 10.847, "beta": 112.43}, "sites": [["Rb", "4e", 0.0698, 0.082, 0.2074], ["Rb", "4e", 0.1545, 0.6167, 0.0735], ["Rb", "4e", 0.3755, 0.6752, 0.8924], ["Rb", "4e", 0.4163, 0.1818, 0.7864], ["Ge", "4e", 0.2389, 0.1252, 0.986], ["O", "4e", 0.0876, 0.2268, 0.9755], ["O", "4e", 0.2105, 0.5086, 0.3365], ["O", "4e", 0.311, 0.5302, 0.6287], ["O", "4e", 0.3485, 0.1739, 0.5004]], "relaxed_in": "r²SCAN", "starting_structure": "a measured one from the Crystallography Open Database"}, "ground_state": {"method": "r²SCAN", "program": "dft", "energy_above_hull_meV_per_atom": 0, "magnetic_order": "none"}, "notes_on_the_results": {"notes": ["Where the asymmetry is near 1, Vzz's sign and axis say little."]}, "run_times": {"this_property": ["r²SCAN single point with electric field gradients (36 atoms, 54 k-points): 19 s on 16 vCPUs (AMD EPYC)."]}}